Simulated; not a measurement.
{"formula": "LaY3", "space_group": "P6_3/mmc", "property": "electric field gradients and quadrupole couplings", "method": {"name": "r²SCAN", "program": "dft", "known_error": "In our tests on 74 crystals, none a known magnet or with a U, 83 quadrupole couplings lay typically 10% from the measured ones, but small ones can be far off, and in four salts with nearly degenerate d orbitals Fe's Mössbauer splittings were mostly 1.6 to 3 times too large."}, "notes": ["The gradients are for atoms at rest. Vzz is the tensor's principal value of largest size. A coupling is the size of eQVzz/h, for the isotope's tabulated quadrupole moment Q (Stone, IAEA, INDC(NDS)-0833, 2021).", "The gradients are those of the magnetic state, whose order, uneven filling of the orbitals or slight distortion can give a site a gradient or an asymmetry that the structure's symmetry forbids. Where it makes a site's atoms differ, the largest is given. An NQR line leaves out the hyperfine field of that order, which would split it.", "The remaining notes are on the crystal's structure and ground state.", "r²SCAN can give a metal moments that are too large, or that the real one lacks, and can choose the wrong order."], "caution": "Some of these results are doubtful; see the notes after them.", "structure": {"cell": {"a": 7.411, "c": 5.933}, "sites": [["La", "2c", "1/3", "2/3", 0.25], ["Y", "6h", 0.8368, 0.6736, 0.25]], "relaxed_in": "r²SCAN", "starting_structure": "a calculated one from the Alexandria database"}, "values": {"sites": {"La": {"Vzz_1e21_V_per_m2": 4.15, "asymmetry": 0.0, "Vzz_axis": "along c", "isotope": "139La", "quadrupole_coupling_size_MHz": 20.7, "highest_NQR_line_MHz": 4.43}, "Y": {"Vzz_1e21_V_per_m2": -1.37, "asymmetry": 0.86}}}, "ground_state": {"method": "r²SCAN", "program": "dft", "energy_above_hull_meV_per_atom": 26, "magnetic_order": "ferromagnetic", "kind_of_order_is_decided_in_this_method": false}, "notes_on_the_results": {"notes": ["At Y, a coarser mesh of k-points may change the gradient by up to a quarter, or by 0.04 × 10²¹ V/m² where it is small.", "Where the asymmetry is near 1, Vzz's sign and axis say little.", "The remaining notes are on the crystal's structure and ground state.", "Learned potentials relaxed some other structures of this formula and put them higher, and DFT didn't calculate them, so one may still be lower.", "The magnetic order is undecided, since the lowest states are too close to rank with confidence."]}, "run_times": {"this_property": ["r²SCAN single point with electric field gradients, 2 runs (8 atoms, spin-polarised): 32 s (891 k-points) and 65 s (1,694 k-points) on 16 vCPUs (AMD EPYC)."]}}